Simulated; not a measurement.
{"formula": "NbFeRuZn", "space_group": "I-4m2", "property": "magnetocrystalline anisotropy and orbital moments", "method": {"name": "r²SCAN with spin–orbit coupling, in the projected form, by second variation, summed by tetrahedra", "program": "dft", "known_error": "On 20 ferromagnetic metals in our tests, given their measured structures and orders, it had the measured easy direction for 16 and the anisotropy constant within a factor of two for 10, but another order can reverse its sign. r²SCAN has no unique form for spins that can tilt. On 60 random magnets with small cells, in the DFT code but with smearing, older PAW data and coarser k-meshes, the spin–orbit part in its multicollinear form, which we trust less, differed from the projected form's by a median of 21%, and had the other sign for 6. In the projected form, second variation came within 10% of self-consistent runs for 56 of the 58 of those that had both."}, "notes": ["In the calculated order, spins are opposed in all of the Fe–Fe pairs at 4.28 Å and in none at 4.38 Å. The real crystal's pattern can be another.", "The remaining notes are on the crystal's structure and ground state.", "r²SCAN puts the magnetic metals Cr, Fe and Co too low in energy beside many of their compounds, so one that has been made can seem unstable, most of all where that element is among its competing phases.", "r²SCAN can give a metal moments that are too large, or that the real one lacks, and can choose the wrong order."], "structure": {"cell": {"a": 4.382, "c": 5.911}, "sites": [["Nb", "2a", 0, 0, 0], ["Fe", "2c", 0, 0.5, 0.25], ["Ru", "2d", 0, 0.5, 0.75], ["Zn", "2b", 0, 0, 0.5]], "relaxed_in": "r²SCAN", "starting_structure": "a calculated one from the Open Quantum Materials Database"}, "values": {"anisotropy_constant_MJ_per_m3": -1.06, "anisotropy_energy_meV_per_magnetic_atom": -0.38, "easy_plane_at_right_angles_to": "c", "direction_is_clear_of_the_k_point_error": true, "orbital_moments_μB": {"spins along c": {"Fe": 0.061, "Ru": 0.004}, "spins along a": {"Fe": 0.076, "Ru": -0.004}}}, "ground_state": {"method": "r²SCAN", "program": "dft", "energy_above_hull_meV_per_atom": 122, "magnetic_order": "antiferromagnetic"}, "notes_on_the_results": {"notes": ["Spin–orbit coupling is added to the collinear state by second variation. In r²SCAN the spin moments within atomic spheres are Fe ±2.71, Ru ±0.17 μB.", "The spins lie in the plane at right angles to c. Along c they cost 0.376 meV per magnetic atom more, so K = −1.06 MJ/m³, to within about 0.04 from the k-points and how they are summed.", "In meV per magnetic atom, the energy along a less that along c is made of −0.371 from spin–orbit coupling in second variation with smearing, +0.017 from removing the smearing and −0.022 from the dipolar fields between the atoms (without a sample's shape). Half the change in each element's spin–orbit energy is Nb +0.032, Fe −0.045, Ru −0.371, Zn +0.003. That splits what two elements cause together equally between them, and would add up to the first part if second order were exact.", "Orbital moments are means over a site's atoms, projected on orthogonalised (Löwdin) atomic orbitals, in second variation, and positive where parallel to the atom's spin.", "The dipolar part is summed over the spin density of the run without spin–orbit coupling. It leaves out each atom's field on itself, taking an atom to be all the points that lie nearest to it. With touching spheres as the atoms, it would be −0.021 meV per magnetic atom, in place of −0.022.", "In its projected form, r²SCAN sees the spin density only along the direction that is being tested, so a tilt of the spins away from that direction has no exchange field.", "The finest k-mesh has 3,456 points. The directions' energies are summed on it by tetrahedra, which have no smearing but converge more slowly with the k-mesh. The density, the spin and orbital moments and the elements' shares have a Gaussian smearing of 0.1 eV. The PAW data and the cutoff, of 561 eV, are the defaults of the DFT code.", "The anisotropy is for 0 K, and includes the dipolar energy. We haven't tested the orbital moments against measurements. The anisotropy belongs to the distorted crystal, and can be quite different in space group F-43m, with which the relaxation began.", "The remaining notes are on the crystal's structure and ground state.", "The crystal's relaxation began in space group F-43m with 4 atoms in the primitive cell, and didn't keep that symmetry."]}, "run_times": {"this_property": ["r²SCAN single point (8 atoms, 432 k-points, spin-polarised): 34 s on 4 vCPUs (Intel Xeon).", "NumPy and SciPy, dipolar sum over the spin density: 4 s on 4 vCPUs (Intel Xeon).", "r²SCAN single point with force-theorem magnetic anisotropy, continued from the converged state (8 atoms, 432 k-points, 3,456-point k-mesh for the non-self-consistent bands, spin-polarised): 5.1 min on 4 vCPUs (Intel Xeon).", "Together these used 23 vCPU-minutes."]}}